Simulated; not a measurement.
{"material": "amorphous SiO₂/largely crystalline HfO₂ with an oxide layer of 75% Ra and 25% Y", "family": "dipole layers between amorphous silica and largely crystalline hafnia", "design": {"dopant": "Ra", "codopant": "Y", "share": 25}, "added_cations_1e14_per_cm2": {"Ra": 5.44, "Y": 1.81}, "method": "Learned potentials made this structure. NEP89 quenched the two films, and PET-MAD relaxed them, and then, with every mass set to 25 u, melted the middle of the stack at 5000 K, held it at 3200 K for 4.5 ps, cooled it to 1400 K in 9 ps and then to 100 K, and relaxed it. r²SCAN at 500 eV (PAW, Γ point, dipole correction) then relaxed it for up to 12 steps, towards 0.12 eV/Å. Atoms tagged 0 stayed where the potentials put them, and those tagged 2 moved as one body. The undoped stacks' and crystalline oxides' values were calculated beforehand in the DFT code, with the same PAW files. A threshold shift is the vacuum step of a blank, which is the same stack with a layer of HfO₂, less this stack's.", "check_against_measurements": "This method missed its check: for six elements, differences between mean shifts were 0.32 V off, where 0.25 was allowed and predicting no change gives 0.44. That supports a large change's direction, and not its size. The other quantities are unchecked. No measured shift was compared for Ra. Measured with Y alone, in other stacks: −0.14 V for 0.1 nm of its oxide, and −0.22 V for 0.7 nm (Zheng et al., IEEE Transactions on Electron Devices, 2022).", "limits": "There is no silicon channel, gate metal or fixed charge, and the layer was put at the interface by hand. The potentials have no explicit long-range electrostatics. PET-MAD's energies favour large dipoles more than r²SCAN's do, so it probably exaggerates differences between layers. The slab's free faces can set its gap. The melt's height is fixed by an assumed volume for each oxide, which the added thickness mostly repeats.", "note": "This is one small glass. Its step scatters from glass to glass by 0.6 to 1.2 V, depending on the layer, so only the mean of many is a prediction. A state's shares are as the DFT code divides it among the atoms, and another division would give other shares.", "zero_of_the_shifts": "The blank only adds HfO₂ to HfO₂, which should shift nothing, yet its vacuum step lies 0.26 ± 0.05 V from that of the stack with no layer, for an unknown cause. So the zero of these shifts is unsure by about that much, and those from the blank were mostly more negative than the measured ones.", "threshold_shift_of_all_cells_V": {"mean": -0.952, "standard_error": 0.089, "cells": 128, "mean_from_the_stack_with_no_layer": -0.687}, "r2SCAN": {"vacuum_step_hafnia_less_silica_eV": 0.104, "slab_gap_eV": 2.909, "highest_filled_state_shares": {"O": 0.95, "Si": 0.0, "Hf": 0.04, "Ra": 0.01, "Y": 0.0}, "lowest_empty_state_shares": {"O": 0.44, "Si": 0.01, "Hf": 0.04, "Ra": 0.48, "Y": 0.03}, "threshold_shift_V": -1.102, "largest_force_left_eV_per_angstrom": 0.085, "dopants": {"Ra": {"effective_coordination_number": 5.95, "oxygen_bond_angstrom": 2.798, "share_of_its_oxygens_on_Si": 0.22, "share_of_its_oxygens_on_Hf": 0.84}, "Y": {"effective_coordination_number": 5.01, "oxygen_bond_angstrom": 2.25, "share_of_its_oxygens_on_Si": 0.82, "share_of_its_oxygens_on_Hf": 0.36}}, "Si_O_Si_bridges": 42, "oxygens_on_one_Si": 12, "O_O_bonds": 0}, "structure_from_the_learned_potentials": {"cell_angstrom": [10.5, 10.5, 30.0], "elements": "O O Si Si Si Si O Si O O O Si O O O O O O O O Si Si Si Si O O O O O O O Si O O O O O O Si O Si O O O Si Si Si Si O O Si Si Si O O O Si O O O O O O Si Si Si O O O O O O Hf O O O Hf O Hf O O Hf Hf O Hf O O O O Hf O Hf Hf O O O O O O O O O O O O O O O O Hf O O Hf Hf O Hf O O O O Hf Hf Hf O Hf Hf Hf Hf O O O O O O Hf O O O O Hf Hf O O Hf O Ra Y Ra O Y O O O Ra Ra O Ra O O Ra O", "tags": "01000011111001110101001001000010001001101101101111101111101100010011000011211122222122212221112211222121211111121222211212121221121122211211212111111111111111111", "positions_angstrom": [[1.488, 1.186, 7.018], [3.544, 1.337, 10.154], [5.208, 3.607, 6.363], [2.001, 6.512, 8.584], [0.108, 1.765, 7.713], [2.524, 10.424, 6.793], [9.176, 0.032, 10.5], [4.554, 7.76, 16.09], [1.983, 3.593, 10.487], [3.026, 2.897, 12.464], [5.42, 5.01, 12.627], [10.142, 4.735, 8.013], [2.964, 9.984, 8.311], [0.687, 7.556, 11.971], [4.623, 9.438, 10.117], [5.753, 8.052, 20.646], [0.076, 7.246, 5.219], [2.846, 8.967, 12.1], [6.92, 10.474, 6.231], [5.634, 6.556, 16.278], [5.449, 0.636, 6.565], [6.545, 5.991, 6.504], [4.628, 5.931, 11.58], [3.738, 6.014, 6.228], [5.057, 3.62, 7.979], [6.783, 3.788, 9.87], [7.717, 6.801, 5.748], [5.443, 2.107, 5.886], [2.614, 6.814, 5.395], [1.752, 9.341, 5.861], [2.325, 7.245, 9.987], [5.653, 4.68, 9.042], [9.348, 0.839, 7.204], [1.266, 7.563, 7.587], [9.006, 7.88, 10.621], [9.539, 5.99, 7.192], [3.376, 6.123, 7.812], [5.469, 9.965, 12.699], [8.27, 3.84, 10.597], [9.103, 8.836, 6.334], [2.174, 4.308, 11.955], [0.352, 1.554, 9.267], [10.342, 3.314, 7.233], [1.023, 9.53, 10.231], [6.723, 4.045, 13.029], [9.23, 7.217, 6.148], [2.503, 2.139, 11.074], [9.599, 7.813, 12.207], [4.642, 5.336, 10.094], [9.235, 4.426, 9.398], [0.27, 0.43, 10.404], [4.172, 0.146, 9.19], [5.464, 9.011, 11.403], [8.962, 2.509, 11.334], [7.898, 4.625, 12.012], [0.871, 4.418, 12.873], [1.788, 8.338, 11.084], [7.96, 9.428, 8.428], [1.147, 1.268, 11.551], [6.99, 9.384, 10.882], [6.523, 4.466, 5.937], [3.907, 4.44, 5.8], [3.986, 0.092, 6.045], [8.328, 9.196, 9.983], [1.427, 7.761, 5.971], [8.323, 10.082, 7.002], [3.086, 5.646, 12.12], [5.21, 7.43, 11.68], [5.176, 6.732, 6.037], [1.083, 5.178, 8.624], [6.45, 5.825, 8.155], [5.37, 0.556, 8.184], [7.665, 7.436, 20.787], [7.18, 6.399, 19.161], [7.463, 4.284, 22.959], [0.907, 1.336, 14.252], [10.237, 2.576, 13.281], [7.717, 4.37, 17.954], [7.464, 8.065, 24.338], [0.468, 6.818, 22.756], [3.964, 4.29, 22.968], [5.714, 5.4, 23.242], [3.962, 8.068, 24.343], [9.194, 0.4, 21.202], [5.714, 0.156, 23.25], [0.464, 4.289, 22.968], [9.213, 1.519, 24.73], [7.77, 0.377, 18.742], [2.213, 1.524, 24.738], [3.963, 2.82, 24.362], [5.714, 1.521, 24.728], [0.169, 1.729, 20.624], [9.181, 9.512, 18.197], [2.983, 0.352, 18.338], [2.214, 9.216, 24.774], [2.214, 3.968, 24.781], [8.897, 2.908, 20.34], [0.173, 0.446, 18.988], [9.21, 3.964, 24.78], [0.466, 9.543, 22.958], [3.956, 1.571, 22.775], [6.282, 2.784, 19.814], [2.212, 6.774, 24.721], [9.092, 5.92, 16.228], [7.462, 1.566, 22.773], [0.035, 7.962, 15.014], [1.879, 9.673, 15.31], [9.102, 8.422, 19.916], [9.344, 9.283, 12.894], [4.149, 6.812, 20.785], [5.062, 9.256, 15.804], [3.952, 6.819, 22.757], [10.357, 10.032, 14.599], [0.466, 8.066, 24.343], [5.716, 9.212, 24.77], [2.214, 0.162, 23.256], [7.464, 9.539, 22.952], [2.894, 8.146, 20.022], [0.734, 8.501, 17.956], [3.962, 9.543, 22.958], [7.459, 1.278, 20.578], [0.463, 2.819, 24.362], [7.458, 6.335, 17.169], [9.215, 6.769, 24.71], [7.444, 4.405, 19.94], [9.214, 5.4, 23.242], [2.213, 5.406, 23.247], [1.855, 9.73, 19.409], [5.8, 0.354, 21.107], [5.717, 3.966, 24.78], [3.475, 7.66, 17.306], [1.924, 0.447, 21.021], [5.712, 6.772, 24.708], [0.465, 1.571, 22.775], [7.464, 2.817, 24.358], [9.68, 0.04, 16.367], [8.825, 5.63, 21.026], [9.212, 9.209, 24.768], [7.892, 8.277, 17.336], [10.183, 5.811, 14.663], [9.215, 0.156, 23.251], [6.411, 2.493, 12.696], [7.462, 6.813, 22.754], [1.635, 7.844, 16.249], [8.88, 1.164, 13.874], [5.355, 9.697, 18.605], [7.558, 0.771, 12.262], [7.738, 2.41, 16.257], [5.679, 5.32, 21.058], [3.656, 9.536, 14.003], [1.187, 3.052, 19.514], [1.448, 5.836, 15.774], [6.741, 4.22, 14.627], [3.768, 2.787, 20.535], [3.892, 4.764, 14.889], [9.13, 6.61, 13.137], [1.294, 1.874, 17.028], [9.782, 3.723, 14.779], [2.631, 5.431, 21.015], [0.552, 5.788, 19.555], [3.586, 7.434, 14.772]]}, "structure_after_r2SCAN": {"cell_angstrom": [10.5, 10.5, 30.0], "elements": "O O Si Si Si Si O Si O O O Si O O O O O O O O Si Si Si Si O O O O O O O Si O O O O O O Si O Si O O O Si Si Si Si O O Si Si Si O O O Si O O O O O O Si Si Si O O O O O O Hf O O O Hf O Hf O O Hf Hf O Hf O O O O Hf O Hf Hf O O O O O O O O O O O O O O O O Hf O O Hf Hf O Hf O O O O Hf Hf Hf O Hf Hf Hf Hf O O O O O O Hf O O O O Hf Hf O O Hf O Ra Y Ra O Y O O O Ra Ra O Ra O O Ra O", "tags": "01000011111001110101001001000010001001101101101111101111101100010011000011211122222122212221112211222121211111121222211212121221121122211211212111111111111111111", "positions_angstrom": [[1.488, 1.186, 7.018], [3.61, 1.345, 10.149], [5.208, 3.607, 6.363], [2.001, 6.512, 8.584], [0.108, 1.765, 7.713], [2.524, 10.424, 6.793], [9.145, 0.098, 10.465], [4.487, 8.193, 15.837], [2.035, 3.559, 10.452], [3.053, 2.864, 12.45], [5.405, 5.084, 12.586], [10.142, 4.735, 8.013], [2.964, 9.984, 8.311], [0.653, 7.687, 12.011], [4.648, 9.398, 10.033], [5.476, 8.387, 20.63], [0.076, 7.246, 5.219], [2.811, 9.122, 11.93], [6.92, 10.474, 6.231], [5.601, 7.007, 15.978], [5.449, 0.636, 6.565], [6.545, 5.991, 6.504], [4.591, 5.97, 11.546], [3.738, 6.014, 6.228], [5.057, 3.62, 7.979], [6.782, 3.815, 9.871], [7.717, 6.801, 5.748], [5.443, 2.107, 5.886], [2.614, 6.814, 5.395], [1.752, 9.341, 5.861], [2.273, 7.244, 9.989], [5.653, 4.68, 9.042], [9.348, 0.839, 7.204], [1.266, 7.563, 7.587], [8.969, 7.932, 10.672], [9.539, 5.99, 7.192], [3.376, 6.123, 7.812], [5.378, 10.073, 12.613], [8.265, 3.887, 10.605], [9.103, 8.836, 6.334], [2.195, 4.266, 11.936], [0.336, 1.586, 9.263], [10.342, 3.314, 7.233], [0.914, 9.499, 10.102], [6.682, 4.126, 13.01], [9.23, 7.217, 6.148], [2.523, 2.108, 11.062], [9.562, 7.937, 12.266], [4.637, 5.371, 10.058], [9.22, 4.452, 9.379], [0.255, 0.435, 10.378], [4.172, 0.146, 9.19], [5.424, 9.047, 11.382], [8.956, 2.573, 11.33], [7.912, 4.685, 12.016], [0.857, 4.4, 12.772], [1.725, 8.394, 11.031], [7.96, 9.428, 8.428], [1.219, 1.177, 11.49], [6.963, 9.437, 10.885], [6.523, 4.466, 5.937], [3.907, 4.44, 5.8], [3.986, 0.092, 6.045], [8.307, 9.24, 10.006], [1.427, 7.761, 5.971], [8.323, 10.082, 7.002], [3.062, 5.639, 12.084], [5.162, 7.47, 11.655], [5.176, 6.732, 6.037], [1.083, 5.178, 8.624], [6.45, 5.825, 8.155], [5.37, 0.556, 8.184], [7.372, 7.768, 20.712], [6.858, 6.797, 19.044], [7.15, 4.651, 22.884], [0.75, 1.59, 14.158], [10.034, 2.857, 13.34], [7.244, 4.715, 17.817], [7.151, 8.432, 24.263], [0.156, 7.185, 22.681], [3.651, 4.657, 22.893], [5.402, 5.767, 23.167], [3.649, 8.435, 24.268], [8.881, 0.76, 21.124], [5.401, 0.523, 23.175], [0.151, 4.656, 22.893], [8.901, 1.886, 24.655], [7.524, 0.724, 18.657], [1.9, 1.891, 24.663], [3.651, 3.187, 24.287], [5.401, 1.888, 24.653], [-0.143, 2.106, 20.544], [8.956, 9.872, 18.178], [2.765, 0.725, 18.317], [1.901, 9.583, 24.7], [1.901, 4.335, 24.706], [8.575, 3.274, 20.255], [-0.077, 0.789, 18.937], [8.897, 4.331, 24.705], [0.154, 9.91, 22.883], [3.643, 1.938, 22.7], [5.976, 3.123, 19.704], [1.899, 7.14, 24.646], [9.075, 6.243, 16.489], [7.149, 1.933, 22.698], [-0.115, 8.254, 15.065], [1.726, 9.98, 15.249], [8.85, 8.724, 19.852], [9.282, 9.442, 12.868], [3.857, 7.154, 20.719], [4.902, 9.723, 15.589], [3.639, 7.186, 22.682], [10.194, 10.307, 14.607], [0.153, 8.433, 24.268], [5.403, 9.579, 24.695], [1.901, 0.529, 23.18], [7.151, 9.906, 22.876], [2.711, 8.525, 19.865], [0.575, 8.828, 17.934], [3.649, 9.91, 22.883], [7.143, 1.641, 20.497], [0.151, 3.186, 24.287], [7.271, 6.703, 17.106], [8.902, 7.136, 24.635], [7.099, 4.752, 19.821], [8.901, 5.767, 23.167], [1.9, 5.773, 23.172], [1.626, 10.131, 19.382], [5.5, 0.718, 21.031], [5.404, 4.333, 24.706], [3.459, 8.036, 17.099], [1.628, 0.824, 20.991], [5.399, 7.139, 24.633], [0.153, 1.938, 22.7], [7.151, 3.184, 24.283], [9.523, 0.35, 16.36], [8.47, 5.973, 20.947], [8.9, 9.576, 24.693], [7.69, 8.65, 17.252], [10.078, 6.099, 14.881], [8.902, 0.523, 23.176], [6.376, 2.586, 12.63], [7.149, 7.18, 22.679], [1.526, 8.216, 16.275], [8.722, 1.347, 13.91], [5.108, 9.96, 18.538], [7.494, 0.843, 12.269], [7.631, 2.591, 16.345], [5.388, 5.666, 20.947], [3.454, 9.914, 13.838], [0.862, 3.4, 19.426], [1.4, 6.192, 15.778], [6.713, 4.34, 14.592], [3.458, 3.118, 20.439], [3.906, 5.18, 14.909], [9.083, 6.76, 13.228], [1.065, 2.228, 16.972], [9.742, 3.995, 14.891], [2.333, 5.819, 20.961], [0.222, 6.248, 19.582], [3.52, 7.823, 14.551]]}, "run_times": ["melt and quench of 2 cells with the learned potential PET-MAD, 64 runs (161 atoms): 4,298 to 8,013 s each on 4 vCPUs (AMD EPYC).", "r²SCAN relaxation, 128 runs (161 atoms): 317 to 2,439 s each on 16 vCPUs (AMD EPYC, Intel Xeon).", "HSE06 single point, 4 runs (161 atoms): 705 to 939 s each on 16 vCPUs (AMD EPYC, Intel Xeon)."]}